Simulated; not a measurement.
{"formula": "V2OF5", "space_group": "C2", "property": "magnetic ordering temperature, exchange couplings and magnons", "method": {"name": "r²SCAN+U (U = 1 eV on V) fit to collinear orders' energies, with a classical Monte Carlo", "program": "The DFT code and UppASD 6.0.2", "known_error": "On oxides and fluorides with a U it was mostly too low, and came within a quarter of the measured ordering temperature for 7 of 9 in our first test but only 1 of 11 in a second, where it gave 0.1 to 2 times the measured one, and it was far too high for a ferromagnetic iodide."}, "notes": ["These values belong to the calculated collinear order, which may well not be the real one, and another order would have others.", "The Curie–Weiss temperature is much rougher than an ordering temperature, and can have the wrong sign where couplings compete.", "A coupling's neighbours are the number of such pairs that an atom of its first site has, on average.", "With a U the couplings and magnons may still be too strong. Classical spins order too low, which can hide that in the temperature.", "An element's sites are numbered as they come in the structure.", "The remaining notes are on the crystal's structure and ground state.", "In our tests on five chlorides and bromides, the gap in r²SCAN with a U was up to 1.5 eV too narrow. We have tested no fluoride, whose gap may be several eV too narrow.", "r²SCAN+U can choose the wrong magnetic order, or give one to a crystal that really has none."], "caution": "The crystal's structure or ground state is in some doubt; see the notes after the results.", "values": {"curie_temperature_K": 36, "mean_field_temperature_K": 251, "curie_weiss_temperature_K": 204, "model_keeps_the_order": true, "magnon_bandwidth_meV": 197, "spin_wave_stiffness_meV_Å2": 32, "exchange_stiffness_pJ_per_m": 0.38, "mean_spins_with_what_they_induce_μB": {"V1": 1.0, "V2": 2.0}, "chief_couplings": [{"pair": "V1–V2", "distance_Å": 3.49, "neighbours": 1, "J_meV": 58.6}, {"pair": "V1–V2", "distance_Å": 3.68, "neighbours": 1, "J_meV": 2.2}, {"pair": "V1–V2", "distance_Å": 3.74, "neighbours": 1, "J_meV": 2.0}, {"pair": "V1–V2", "distance_Å": 5.27, "neighbours": 1, "J_meV": -0.34}, {"pair": "V1–V1", "distance_Å": 3.64, "neighbours": 1, "J_meV": 1.0}, {"pair": "V1–V1", "distance_Å": 3.85, "neighbours": 2, "J_meV": 0.6}, {"pair": "V2–V2", "distance_Å": 3.74, "neighbours": 1, "J_meV": 2.4}, {"pair": "V2–V2", "distance_Å": 3.74, "neighbours": 2, "J_meV": 1.1}, {"pair": "V2–V2", "distance_Å": 5.13, "neighbours": 2, "J_meV": -0.9}]}, "structure": {"cell": {"a": 8.891, "b": 5.13, "c": 9.35, "beta": 108.95}, "sites": [["V", "4c", 0.1112, 0, 0.3672], ["V", "4c", 0.1231, 0.5261, 0.871], ["O", "4c", 0.0324, 0.821, 0.7441], ["F", "2a", 0, 0.6165, 0], ["F", "2b", 0, 0.1281, 0.5], ["F", "4c", 0.0532, 0.3207, 0.2491], ["F", "4c", 0.2003, 0.2088, -0.0014], ["F", "4c", 0.2089, 0.7309, 0.5097], ["F", "4c", 0.2418, 0.4189, 0.7443]], "relaxed_in": "r²SCAN+U (U = 1 eV on V)", "starting_structure": "a calculated one from the Alexandria database"}, "ground_state": {"method": "r²SCAN+U", "program": "dft", "energy_above_hull_meV_per_atom": 0, "magnetic_order": "ferromagnetic", "kind_of_order_is_decided_in_this_method": false}, "notes_on_the_results": {"notes": ["The couplings are from the energies of collinear orders, with the relaxed crystal held. 24 runs were made, in cells of up to 32 atoms, of which 1 is left out, for moments that changed their sizes or directions. The k-meshes have 24 to 64 points.", "They are fitted to E = −Σ J e·e over pairs of unit vectors, so a positive J favours parallel spins. There are 16 couplings, out to 5.3 Å, which take in those of longer bonds. Of the couplings, 7 are too small to tell from none, and taken as none. The fit misses the energies by 0.23 meV per spin, where those energies span 66 meV per spin.", "All of one atom's couplings add up to: V1 +64.7, V2 +65.3 meV.", "In the model this order is stable against every small turn, so no spiral, canting or other order lies lower.", "The magnons are from linear spin-wave theory without anisotropy. Their stiffness is the geometric mean of three principal values that run from 20 to 49 meV Å².", "With the same couplings, quantum spins that all had one S would have mean-field and Curie–Weiss temperatures (S + 1)/S times as large as these classical ones. But the model's moments differ in size, and if the real spins do too, no such factor holds.", "The remaining notes are on the crystal's structure and ground state.", "The magnetic order is undecided, since the lowest states are too close to rank with confidence."]}, "run_times": {"this_property": ["r²SCAN+U single point, 22 runs (spin-polarised): from 11 s to 71 s (both of those: 32 atoms, 24 k-points) on 16 vCPUs, summing to 13 min.", "r²SCAN+U single point, 2 runs (16 atoms, 64 k-points, spin-polarised): 32 to 54 s each on 4 vCPUs (Intel Xeon).", "UppASD, classical Heisenberg Monte Carlo temperature scan with the model's ground state and spin waves (4 spins and 16 couplings per cell, supercells of some thousands of spins): 17 s on 16 vCPUs (AMD EPYC).", "Together these used 3.5 vCPU-hours."]}}